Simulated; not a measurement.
{"formula": "NiRh4CuIn2", "space_group": "P4/mmm", "property": "Bader charges", "method": {"name": "r²SCAN, with Bader's analysis of the density", "program": "our DFT code", "known_error": "In our tests on over 100 crystals, our DFT code's and VASP's mean charges of an element differed by 0.01 e in the median, and by about 0.3 e at most, in perchlorates, where our DFT code's match a calculation with all the electrons."}, "notes": ["A Bader charge is not an oxidation state: in a salt it's usually smaller, and in an alloy it also counts how the atoms share the space.", "Our own script averages the atoms' charges, and gives any maximum of the density on a bond between two like atoms of a non-metal or metalloid to those atoms.", "Electrons between the atoms, as in an electride, count as an atom's unless the density has a maximum there.", "The remaining notes are on the crystal's structure and ground state.", "r²SCAN can give a metal moments that are too large, or that the real one lacks, and can choose the wrong order."], "structure": {"cell": {"a": 4.346, "c": 6.181}, "sites": [["Ni", "1a", 0, 0, 0], ["Rh", "4i", 0, 0.5, 0.247], ["Cu", "1d", 0.5, 0.5, 0.5], ["In", "1b", 0, 0, 0.5], ["In", "1c", 0.5, 0.5, 0]], "relaxed_in": "r²SCAN", "starting_structure": "a calculated one from the Open Quantum Materials Database"}, "values": {"mean_charges_e": {"Ni": 0.28, "Rh": -0.48, "Cu": 0.18, "In": 0.72}, "mean_basin_volumes_Å3": {"Ni": 11.3, "Rh": 16.6, "Cu": 11.4, "In": 13.8}}, "ground_state": {"method": "r²SCAN", "program": "our DFT code", "energy_above_hull_meV_per_atom": 58, "magnetic_order": "ferromagnetic"}, "run_times": {"this_property": ["Our DFT code, r²SCAN single point with Bader charges (8 atoms, 720 k-points, spin-polarised): 78 s on 4 vCPUs (AMD EPYC)."]}}